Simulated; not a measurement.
{"formula": "SnOF2", "space_group": "Pca2_1", "property": "Pockels effect", "method": {"name": "r²SCAN perturbation theory for χ⁽²⁾, the Raman tensors and the Born charges, and r²SCAN+rVV10 finite displacements for the vibrations at Γ, in a clamped cell at 0 K and at low optical frequency", "program": "The DFT code, with our own scripts for combining those by Veithen, Gonze and Ghosez's formula", "known_error": "In our tests on ten bulk crystals with gaps over 1.5 eV in r²SCAN, a main entry was typically 16% from the measured one and 0.6 to 1.3 times it, but three or four times off against films of AlN and GaN, and other entries were rougher."}, "notes": ["r is in Voigt's notation, with x, y and z along a, b and c. Symmetry gives the entries that aren't listed, and all change sign in the inverted crystal.", "Each largest value is over all polarisations of the light and directions of the field. The field's sense, which isn't given, is the one that makes r positive, and its parts' signs follow that.", "A field E changes the refractive index n by −n³rE/2.", "Where a cation has a lone pair, as Pb, Bi and Sn can, r²SCAN can greatly overstate the polar distortion, as it did in PbTiO₃ and Sn₂P₂S₆.", "The values leave out spin–orbit coupling.", "The remaining notes are on the crystal's structure and ground state.", "The gap of a halide in r²SCAN+rVV10 is typically 25 to 35% too narrow, by our tests."], "caution": "The crystal's structure or ground state is in some doubt; see the notes after the results.", "values": {"largest_r_pm_per_V": 2.35, "largest_n3r_pm_per_V": 11.8, "largest_n3r_over_the_permittivity_along_the_field_pm_per_V": 0.75, "of_the_largest_r": {"light_polarised": "along b", "field": "along c", "electrons_part_pm_per_V": -0.43, "ions_part_pm_per_V": 2.77, "clamped_permittivity_along_the_field": 17.4, "vibrations_that_give_most": [{"frequency_cm-1": 80, "part_pm_per_V": 3.39, "kinetic_energy": "86% on F and 13% on Sn"}, {"frequency_cm-1": 149, "part_pm_per_V": -1.04, "kinetic_energy": "55% on Sn, 29% on F and 16% on O"}, {"frequency_cm-1": 210, "part_pm_per_V": 0.97, "kinetic_energy": "60% on F and 34% on Sn"}]}, "of_the_largest_n3r": {"light_polarised": "along a", "field": "along c", "refractive_index": 1.764, "r_pm_per_V": 2.15, "electrons_part_pm_per_V": -0.06, "ions_part_pm_per_V": 2.22, "vibrations_that_give_most": [{"frequency_cm-1": 80, "part_pm_per_V": 3.02, "kinetic_energy": "86% on F and 13% on Sn"}, {"frequency_cm-1": 210, "part_pm_per_V": -2.06, "kinetic_energy": "60% on F and 34% on Sn"}]}, "of_the_largest_n3r_over_the_permittivity": {"light_polarised": "along a", "field": "at θ = 51° from z and φ = 90° from x", "refractive_index": 1.764, "r_pm_per_V": 1.36, "electrons_part_pm_per_V": -0.04, "ions_part_pm_per_V": 1.4, "clamped_permittivity_along_the_field": 9.93, "vibrations_that_give_most": [{"frequency_cm-1": 80, "part_pm_per_V": 1.91, "kinetic_energy": "86% on F and 13% on Sn"}, {"frequency_cm-1": 210, "part_pm_per_V": -1.3, "kinetic_energy": "60% on F and 34% on Sn"}]}, "r_pm_per_V": {"r23": -2.35, "r13": 2.15, "r33": 0.5, "r42": -0.41, "r51": 0.06}, "electrons_parts_pm_per_V": {"r23": 0.43, "r13": -0.06, "r33": -1.37, "r42": 0.37, "r51": -0.07}, "ions_parts_pm_per_V": {"r23": -2.77, "r13": 2.22, "r33": 1.87, "r42": -0.77, "r51": 0.12}, "refractive_indices_for_light_polarised": {"along a": 1.764, "along b": 1.63, "along c": 1.759}}, "structure": {"cell": {"a": 5.159, "b": 7.509, "c": 5.164}, "sites": [["Sn", "4a", 0.0125, 0.1674, 0], ["O", "4a", 0.1461, 0.0628, 0.3478], ["F", "4a", 0.1701, 0.3881, 0.0748], ["F", "4a", 0.1811, 0.7407, 0.1782]], "relaxed_in": "r²SCAN+rVV10", "starting_structure": "a calculated one from the Open Quantum Materials Database"}, "ground_state": {"method": "r²SCAN+rVV10", "program": "dft", "energy_above_hull_meV_per_atom": 90, "magnetic_order": "none"}, "notes_on_the_results": {"notes": ["The electrons' response keeps r²SCAN's own gap, which is about 3.0 eV on its k-mesh, though a mesh can miss the band edges. The cell is clamped, as above its acoustic resonances, so the part that a piezoelectric strain adds is left out.", "An assumed error of 0.06 eV/Å² in the force constants could change the largest r by about 0.47 pm/V.", "An assumed error of 0.06 eV/Å² in the force constants could change the r in the largest n³r by about 0.42 pm/V.", "An assumed error of 0.06 eV/Å² in the force constants could change the r in the largest n³r over the permittivity by about 0.26 pm/V.", "The remaining notes are on the crystal's structure and ground state.", "In a separate calculation of its elastic constants at 0 K, a strain lowered the structure's energy, so it came out mechanically unstable. These values are for it undistorted."]}, "run_times": {"this_property": ["r²SCAN DFPT Raman tensors and χ⁽²⁾ with their ground state (16 atoms, 75 k-points, further k-points of its own for the field's response): 7.8 min on 16 vCPUs (Intel Xeon).", "r²SCAN+rVV10 finite-difference Γ-point phonons with their ground state (16 atoms, 72 k-points): 2.2 min on 16 vCPUs (Intel Xeon).", "r²SCAN DFPT permittivity and Born charges with their ground state (16 atoms, 72 k-points, further k-points of its own for the field's response): 34 s on 16 vCPUs (Intel Xeon).", "Together these used 2.8 vCPU-hours."]}}